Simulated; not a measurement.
{"formula": "Y2SiAs", "space_group": "Cmcm", "property": "orbital make-up of the electronic states", "method": {"name": "r²SCAN, with Löwdin's projections of the states", "program": "our DFT code", "known_error": "In our tests on 61 crystals, our DFT code and VASP agreed within 0.05 eV on a centre and 1 point on a share nine times in ten, but another choice of orbitals often changes a share by 10 to 60% of itself, and typically moves a centre by 0.1 eV, or by 0.3 for an early metal's d and 0.7 for a metal's p."}, "notes": ["Our DFT code projects the states on free atoms' orbitals, made orthogonal by Löwdin's method, and our own script averages over energy, so counts and shares are approximate.", "A shell's centre is the mean energy of the middle 80% of its filled states, over all its element's atoms, and its marks are the means around their 10% and 90% points. Its count includes its share of the bonds, so a formally empty shell has one too.", "Energies are from the Fermi level, and states are counted down to −17 eV. A shell may have gaps between its marks, so its centre is a mean and needn't be a level. Weight in a distant band can pull a mark far out, and the centre too.", "Densities of states are of both spins, and are converged to about 5%, except beside narrow peaks and in dips. Those at the Fermi level are averaged over about 0.1 eV, so beside a steep edge they take in its tail.", "The rest of the states lies in shells that aren't named, such as most elements' outer s, or in no orbital, as between the atoms. Most metals' empty p shells aren't projected on, so their neighbours' counts and shares take in part of that weight.", "The d shell of Y is wide enough to take in part of the neighbours' states, so its weight in the filled states and at the Fermi level can be too high."], "values": {"filled_shells": {"Y 4d": {"electrons_per_atom": 2.1, "centre_eV": null, "lower_mark_eV": null, "upper_mark_eV": -0.4}, "Si 3p": {"electrons_per_atom": 3.0, "centre_eV": -2.93, "lower_mark_eV": null, "upper_mark_eV": -1.3}, "As 4s": {"electrons_per_atom": 1.5, "centre_eV": -10.79, "lower_mark_eV": -11.2, "upper_mark_eV": -10.2}, "As 4p": {"electrons_per_atom": 3.9, "centre_eV": -2.72, "lower_mark_eV": -4.0, "upper_mark_eV": -1.7}}, "states_at_the_fermi_level_per_eV_per_atom": 0.28, "mean_states_per_eV_per_atom_in_ranges_from_the_fermi_level": {"−1.5 to 0 eV": 0.27, "−0.3 to 0 eV": 0.33, "0 to 0.3 eV": 0.27, "0 to 1.5 eV": 0.43}, "shares_at_the_fermi_level_percent": {"Y 4d": 74, "Si 3p": 16, "As 4p": 4, "the rest": 6}, "states_at_the_fermi_level_per_eV_per_atom_of_its_element": {"Y 4d": 0.42, "Si 3p": 0.18, "As 4s": 0.001, "As 4p": 0.049}}, "structure": {"cell": {"a": 4.216, "b": 22.466, "c": 3.956}, "sites": [["Y", "4c", 0, 0.0641, 0.25], ["Y", "4c", 0, 0.3153, 0.25], ["Si", "4c", 0, 0.4634, 0.25], ["As", "4c", 0, 0.1877, 0.25]], "relaxed_in": "r²SCAN", "starting_structure": "a calculated one from the Alexandria database"}, "ground_state": {"method": "r²SCAN", "program": "our DFT code", "energy_above_hull_meV_per_atom": 38, "magnetic_order": "none"}, "notes_on_the_results": {"notes": ["Part of Y 4d lies far down, among the s bands, which pull its lower mark down to −8.0 eV, and can pull its centre too, which comes out at −2.59 eV, so neither is given as a value.", "Part of Si 3p lies far down, among the s bands, which pull its lower mark down to −6.2 eV, so that isn't given as a value.", "Within 1.5 eV of the Fermi level the density of states, per eV and atom and averaged over about 0.1 eV, is highest (0.74) at +1.30 eV. Within 1.5 eV of the Fermi level it is lowest (0.13) at −0.90 eV."]}, "run_times": {"this_property": ["Our DFT code, r²SCAN single point with density of states (8 atoms, 9×9×9 k-mesh, 4,352-point k-mesh for the density of states): 31 s on 16 vCPUs (AMD EPYC)."]}}